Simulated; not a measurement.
{"material": "A free film of tetragonal (P4₂/nmc) ZrO2 with (001) faces, 6 layers of cations thick, at its crystal's own lattice, with 2 × (NH3 taken up) on each face of the cell", "series": ["A free film of tetragonal (P4₂/nmc) ZrO2 with (001) faces, 6 layers of cations thick, at its crystal's own lattice, with both faces ended alike. What changes is the ending.", "A free film of a compound in the phase tetragonal (P4₂/nmc) with (001) faces, 6 layers of cations thick, at its crystal's own lattice, with 2 × (NH3 taken up) on each face of the cell. What changes is the compound.", "A free film of ZrO2 with faces that come from the fluorite cube's {100}, 6 layers of cations thick, at its crystal's own lattice, with 2 × (NH3 taken up) on each face of the cell. What changes is the phase and its face.", "A free film of tetragonal (P4₂/nmc) ZrO2 with (001) faces, 6 layers of cations thick, at its crystal's own lattice, with n × (NH3 taken up) on each face of the cell. What changes is the number n."], "method": "Plane-wave PAW DFT in VASP 6.6.1, with static nuclei and a 600 eV cutoff, on a neutral periodic film of Zr12O24H12N4 with 14 Å of vacuum and a dipole correction. It was cut from the crystal's r²SCAN+rVV10 structure (indexed on a cell of 3.595, 3.595 and 5.204 Å at 90.0°, 90.0° and 90.0°), with a face of 5.084 × 5.084 Å at 90.0°. Energies are on a 2×2 k-mesh that is shifted off Γ. Levels are on a 2×2 one with Γ, which can miss a band's edge, and so are HSE06's energies, as differences from r²SCAN+rVV10's. One-shot HSE06 is HSE06's energy and levels on r²SCAN+rVV10's orbitals, without self-consistency. There is no vibrational energy, substrate or electrode. The learned potential PET-MAD, with an electrostatic term of ours, relaxed 824 arrangements of a face on 1 cut of the crystal, with the inside held, and then 56 whole films. It also relaxed 4 starts made from the forms that like films take at another thickness or strain, in a smaller cell or in a like compound. With steps from PET-MAD, r²SCAN+rVV10 relaxed 5 structures, and this is the lowest that keeps the phase. The others ended +0.13, -0.19, -0.22 and -0.35 eV from it. One that only DFT keeps may have little or no barrier against leaving its phase. No larger cell was searched, and no other phase unless this film or a like one fell into it. Every atom was free, with no symmetry. The other functionals' values are single points on that structure and on its crystal's. By our own marks, a film keeps its phase if at most a twentieth of its middle layers' bonds break, as few are new, and as vectors they lie within 0.3 Å of the crystal's on average, and keep 40% of the differences between their lengths. A bond that moves by over 1.2 Å counts as broken.", "known_errors": ["r²SCAN+rVV10's adsorption energies of water, with no vibrations, against 10 heats measured on oxides' powders: 39% off on average (our mark is 25%), and 10 are too large in size; the changes between them are 59% off (mark 50%), and 26 of 33 go the right way. This missed our marks.", "r²SCAN+rVV10's adsorption energies of water and ammonia, with no vibrations, against 6 from thermal desorption off single faces of TiO2 and MgO: 24% off on average (our mark is 25%), and 5 are too large in size; the changes between them are 40% off (mark 50%), and 6 of 6 go the right way. This met our marks.", "r²SCAN+rVV10's surface energies with water, against 7 measured on powders: 62% off on average (our mark is 25%), and 0 are too large in size; the changes between them are 92% off (mark 50%), and 13 of 17 go the right way. This missed our marks.", "The crystals' ionisation energies in HSE06, one-shot or self-consistent, against 9 from photoemission on oxides and GaN: 7% off on average (our mark is 10%), and 3 are too large in size; the changes between them are 71% off (mark 50%), and 24 of 27 go the right way. This missed our marks.", "A search with twice the effort, from another seed, found a lower form, by over 0.02 J/m², in 3 of 34 films with an ending or moved ions that keep their phase. The largest gain was 0.09 J/m², or 8% of their mean surface energy.", "The records give the forms so found, but a film with no such start may have missed as much.", "With hydrogen on the faces, the levels depend on which of several nearly tied arrangements is lowest. In 33 of our first 94 watered films with several forms, those within 0.1 eV of each other differed by over 0.5 eV in the vacuum's step, and by up to 1.9 eV, or 30% of an ionisation energy.", "In PBEsol, Quantum ESPRESSO's energies for each area differ from VASP's by 1.1% on average, in 82 of our bare films.", "On average over the 319 of our bare ZrO2 films that had both, one-shot HSE06 differs from self-consistent HSE06 by 0.2% in the energy for each area, +0.05 eV (+0.6%) in the ionisation energy and +0.12 eV (+2.4%) in the gap."], "doubts": ["Some of these results are doubtful; see the notes after them."], "thickness_at_the_crystal's_density_nm": 1.56, "r²SCAN+rVV10_phase": "Of the 48 bonds that its middle has as cut, it has broken 0, and it has made 0 new. As vectors they lie 0.07 Å from the crystal's, and have 121% of the differences between their lengths. The coordination there is 6.1. So it keeps its phase. It is only metastable, as another film that was found lies 0.35 eV a cell (29 meV per cation) lower in r²SCAN+rVV10, at the same lattice. Of the 48 bonds that that one's middle has as cut, it has broken 6, and it has made 0 new. As vectors they lie 0.51 Å from the crystal's, and have 155% of the differences between their lengths. The coordination there is 6.4. So it has left its phase, as it was cut. Of the compound's crystals that we calculated, each turned and strained to fit, the nearest to its middle is monoclinic (P2₁/c), with the atoms a root-mean-square 0.21 Å off, and the next is non-polar orthorhombic (Pbcn), at 0.27 Å. That is no close fit.", "energies": {"about": "The film's energy over that of its crystal and the gases, for the area of its two faces, so it's their mean. The cell takes up 4 NH3, as free molecules at 0 K.", "surface_energy_J_per_m2": {"r²SCAN+rVV10": 0.458, "r²SCAN": 0.401, "PBEsol": 0.352, "LDA": 0.199, "one-shot HSE06": 0.471, "HSE06": 0.472, "spread_as_percent_of_the_main_value": 60}, "the_compound's_usual_phase": "monoclinic (P2₁/c)", "the_film's_energy_over_that_phase's_crystal_and_the_gases_meV_per_cation": {"r²SCAN+rVV10": 184.1, "r²SCAN": 187.5, "PBEsol": 173.3, "LDA": 108.2, "one-shot HSE06": 223.2, "HSE06": 222.3}, "its_own_crystal's_part_of_that_meV_per_cation": {"r²SCAN+rVV10": 60.9, "r²SCAN": 79.8, "PBEsol": 78.7, "LDA": 54.7, "one-shot HSE06": 96.6, "HSE06": 95.3}, "coverage": "7.74 × (NH3 taken up) per nm²", "energy_of_the_change_from_the_bare_film_eV": {"for": "each (NH3 taken up)", "r²SCAN+rVV10": -0.96, "r²SCAN": -0.794, "PBEsol": -0.808, "LDA": -1.182, "one-shot HSE06": -0.644, "HSE06": -0.646, "methods_agree_on_the_sign": "yes"}}, "r²SCAN+rVV10_stress": {"about": "The film's stress beyond its crystal's, as the mean of its two faces. It's positive where a face would shrink, and x is along the cell's first axis.", "surface_stress_N_per_m": {"xx": -0.59, "yy": -0.59, "xy": -1.6}}, "levels_eV": {"the_top's_vacuum_over_the_bottom's": {"r²SCAN+rVV10": 0.0, "r²SCAN": 0.0, "PBEsol": 0.0, "LDA": 0.0, "HSE06": 0.0}, "about_the_edges": "Against the vacuum beside each face. The film's own edges are its last filled and first empty levels, wherever in the film they lie. The crystal's edges are those of the bulk, placed by the mean potential at the middle layers' cations, so they leave out surface states and confinement.", "the_film's_own_edges": {"r²SCAN+rVV10": {"top": {"ionisation_energy": 4.46, "electron_affinity": 0.48}, "bottom": {"ionisation_energy": 4.46, "electron_affinity": 0.48}, "gap": 3.98}, "one-shot HSE06": {"top": {"ionisation_energy": 5.22, "electron_affinity": 0.61}, "bottom": {"ionisation_energy": 5.22, "electron_affinity": 0.61}, "gap": 4.61}, "HSE06": {"top": {"ionisation_energy": 5.13, "electron_affinity": 0.62}, "bottom": {"ionisation_energy": 5.13, "electron_affinity": 0.62}, "gap": 4.51}}, "the_crystal's_edges": {"r²SCAN+rVV10": {"top": {"ionisation_energy": 4.49, "electron_affinity": -0.08}, "bottom": {"ionisation_energy": 4.5, "electron_affinity": -0.08}, "gap": 4.58}, "one-shot HSE06": {"top": {"ionisation_energy": 5.22, "electron_affinity": -0.58}, "bottom": {"ionisation_energy": 5.22, "electron_affinity": -0.58}, "gap": 5.8}, "HSE06": {"top": {"ionisation_energy": 5.16, "electron_affinity": -0.56}, "bottom": {"ionisation_energy": 5.16, "electron_affinity": -0.56}, "gap": 5.71}}, "change_in_the_crystal's_ionisation_energy_from_the_bare_film_as_the_faces'_mean": {"r²SCAN+rVV10": -3.62, "one-shot HSE06": -3.62, "HSE06": -3.7, "methods_agree_on_the_sign": "yes"}}, "r²SCAN+rVV10_structure": {"about": "Coordinations are Hoppe's effective ones, with their weighted bond lengths. An anion's charge is Bader's, with its hydrogens'. A face's anions are those down to 1.2 Å under its outer layer of cations.", "space_group_within_0.05_A": "P-1", "its_cut_leaves_two_like_faces": true, "the_crystal": {"coordination": 6.7, "bond_A": 2.156, "bader_charge_e": 2.69, "anions": ["8 O on 4 cations at 2.23 Å, -1.34 e"]}, "layers_of_cations_from_the_top": {"coordination": [5.3, 5.6, 6.1, 6.1, 5.6, 5.3], "bond_A": [2.088, 2.105, 2.132, 2.132, 2.105, 2.088], "bader_charge_e": [2.64, 2.67, 2.68, 2.68, 2.67, 2.64]}, "spacings_between_them_A": [2.742, 2.627, 2.623, 2.628, 2.742], "their_changes_from_the_crystal's_percent": [5.4, 1.0, 0.8, 1.0, 5.4], "each_face's_anions_and_any_foreign_ones_inside": {"top": ["2 NH3 on 1 cation at 2.49 Å, +0.01 e", "2 O on 2 cations at 2.05 Å, -1.31 e", "2 O on 3 cations at 2.15 Å, -1.34 e"], "bottom": ["2 NH3 on 1 cation at 2.49 Å, +0.01 e", "2 O on 2 cations at 2.05 Å, -1.31 e", "2 O on 3 cations at 2.16 Å, -1.35 e"]}, "cell_A": [[5.084, 0.0, 0.0], [0.0, 5.084, 0.0], [0.0, 0.0, 33.5]], "fractional_positions": {"H": "0.6197 0.7001 0.7917; 0.3006 0.3811 0.7917; 0.2670 0.1155 0.7629; 0.8850 0.7335 0.7629; 0.0396 0.3419 0.7622; 0.6586 0.9609 0.7621; 0.4590 0.6638 0.2379; 0.8400 0.0449 0.2378; 0.6133 0.2721 0.2371; 0.2314 0.8901 0.2370; 0.1981 0.6244 0.2083; 0.8783 0.3063 0.2083", "N": "0.2388 0.3148 0.7648; 0.6858 0.7617 0.7648; 0.2598 0.6909 0.2352; 0.8126 0.2441 0.2352", "O": "0.1902 0.8106 0.7272; 0.7362 0.2643 0.7269; 0.6826 0.7698 0.6714; 0.2306 0.3181 0.6714; 0.7494 0.2510 0.6449; 0.1821 0.8185 0.6448; 0.7367 0.7449 0.5883; 0.2543 0.2630 0.5881; 0.2455 0.7548 0.5692; 0.7502 0.2489 0.5686; 0.7491 0.7526 0.5093; 0.2480 0.2531 0.5090; 0.2496 0.7522 0.4910; 0.7483 0.2533 0.4907; 0.7496 0.7554 0.4314; 0.2542 0.2494 0.4308; 0.2456 0.7414 0.4119; 0.7632 0.2593 0.4117; 0.3170 0.1865 0.3552; 0.7496 0.7538 0.3550; 0.2679 0.6874 0.3286; 0.8162 0.2353 0.3286; 0.7623 0.7413 0.2731; 0.3083 0.1951 0.2728", "Zr": "0.4634 0.5371 0.7080; 0.9649 0.0357 0.6909; 0.0016 0.5058 0.6176; 0.4947 0.9990 0.6175; 0.4991 0.5019 0.5396; 0.9987 0.0034 0.5387; 0.5007 0.0000 0.4613; 0.0004 0.5015 0.4604; 0.0050 0.0051 0.3824; 0.4983 0.4985 0.3824; 0.5337 0.9697 0.3091; 0.0349 0.4686 0.2920"}}, "notes_on_the_results": {"doubts": ["The first empty level of the film lies so near the vacuum's that it may be a state of the vacuum.", "Any faces with which it leaves its phase are passed over, so its faces needn't be those that it has at other thicknesses.", "The bare film that its change counts from is only metastable, 0.03 J/m² over one that has left the phase, in r²SCAN+rVV10.", "No barrier towards the lower film was calculated, so this one may only rest on a shoulder on the way there."]}, "run_times": ["a crystal's r²SCAN+rVV10 relaxation in VASP, with steps from PET-MAD, 10 runs (12 to 24 atoms): 274 to 1,537 s each on 16 vCPUs (AMD EPYC, Intel Xeon).", "a search of the faces with the learned potential PET-MAD, 5 runs (36 to 52 atoms): 118 to 649 s each on 16 vCPUs (AMD EPYC, Intel Xeon).", "a film's r²SCAN+rVV10 relaxation in VASP, with steps from PET-MAD, 8 runs (36 to 52 atoms): 565 to 2,155 s each on 16 vCPUs (AMD EPYC, Intel Xeon).", "relaxations with the learned potential PET-MAD, 4 runs (36 to 52 atoms): 35 to 46 s each on 8 vCPUs (AMD EPYC, Intel Xeon).", "a film's single points in VASP, in r²SCAN+rVV10, r²SCAN, PBEsol and the LDA, with Bader's charges by critic2, 2 runs (36 to 52 atoms): 641 to 743 s each on 16 vCPUs (AMD EPYC).", "a film's one-shot HSE06 single point in VASP, after one in r²SCAN+rVV10, 2 runs (36 to 52 atoms): 452 to 607 s each on 16 vCPUs (AMD EPYC, Intel Xeon).", "a film's HSE06 single point in VASP, after one in r²SCAN+rVV10, 2 runs (36 to 52 atoms): 2,101 to 2,645 s each on 32 vCPUs (AMD EPYC).", "a crystal's single points in VASP, in r²SCAN+rVV10, r²SCAN, PBEsol and the LDA, with Bader's charges by critic2 (12 atoms): 151 s on 8 vCPUs (AMD EPYC).", "a crystal's one-shot HSE06 single point in VASP, after one in r²SCAN+rVV10, 3 runs (12 atoms): 97 to 197 s each on 8 vCPUs (AMD EPYC).", "a crystal's HSE06 single point in VASP, after one in r²SCAN+rVV10 (12 atoms): 714 s on 16 vCPUs (AMD EPYC).", "a crystal's single points in VASP, in r²SCAN+rVV10, r²SCAN, PBEsol and the LDA, with Bader's charges by critic2, 2 runs (12 atoms): 155 to 179 s each on 16 vCPUs (AMD EPYC).", "a crystal's HSE06 single point in VASP, after one in r²SCAN+rVV10, 2 runs (12 atoms): 952 to 1,148 s each on 32 vCPUs (AMD EPYC).", "a molecule's r²SCAN+rVV10 relaxation in VASP, and its single points in the other functionals (4 atoms): 344 s on 16 vCPUs (Intel Xeon).", "a crystal's r²SCAN+rVV10 relaxation in VASP, with steps from PET-MAD, 2 runs (12 atoms): 330 to 446 s each on 8 vCPUs (Intel Xeon)."]}